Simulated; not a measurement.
{"formula": "PtAg3", "space_group": "P4/mmm", "property": "optical response and colour of a metal", "method": {"name": "r²SCAN", "program": "dft", "known_error": "In our tests on 21 metals, its reflectance near 633 nm missed the measured one by 4 percentage points in the median, but by 19 to 28 in copper, TiN and AuAl₂, and in an earlier test by 38 in VN."}, "notes": ["The spectrum is that of independent particles, without local fields or spin–orbit coupling. The free electrons' damping isn't calculated, but taken as 0.1 eV. The transitions between bands are smeared by 0.1 eV, and their lifetimes, which would smooth peaks and dips, are left out.", "A reflectance is a flat surface's at normal incidence, and the colour is that of its mirror reflection in daylight. They and ε are means over polarisations. The film is free-standing and has that mean ε, and the sunlight is AM1.5G. The sphere is far smaller than the wavelength, and a value for a range is a mean over photon energy.", "r²SCAN puts the filled d bands of Ag too high, so any transitions from them begin too low, in a true metal by some tenths of an eV.", "The lowest plasmon is taken as the first energy at which ε₁ rises through zero with an ε₂ under 2, or under 5 if that zero is sharp."], "caution": "The crystal's structure or ground state is in some doubt; see the notes after the results.", "values": {"unscreened_plasma_energy_of_free_electrons_eV": 7.26, "least_unscreened_plasma_energy_over_polarisations_eV": 6.45, "polarisation_of_plasmon_and_onset": "across c", "lowest_plasmon_eV": null, "interband_onset_eV": null, "reflectance_percent": {"450 nm": 56, "550 nm": 65, "633 nm": 67, "650 nm": 68}, "permittivity_at_633_nm": {"ε1": -11, "ε2": 14}, "interband_ε2": {"0.5 eV": 45, "0.75 eV": 32, "1 eV": 16, "1.25 eV": 12, "1.5 eV": 13, "2 eV": 13, "3 eV": 7.9, "5 eV": 4.5}, "plasmonic_quality_−ε1/ε2_at_633_nm": 0.77, "colour_CIELAB": {"L*": 84, "a*": 1, "b*": 8, "C*": 8}, "sunlight_absorbed_by_an_opaque_piece_percent": 27, "daylight_through_a_10_nm_film_percent": 34, "width_of_hyperbolic_range_eV": 0.0, "absorption_of_a_small_sphere_in_water_um2_per_um3": {"400 to 700 nm": 24, "700 to 1350 nm": 4.2}, "mean_interband_ε2_from_800_to_2500_nm": 22}, "structure": {"cell": {"a": 2.841, "c": 8.241}, "sites": [["Pt", "1a", 0, 0, 0], ["Ag", "1b", 0, 0, 0.5], ["Ag", "2h", 0.5, 0.5, 0.2448]], "relaxed_in": "r²SCAN", "starting_structure": "a calculated one from the Alexandria database"}, "ground_state": {"method": "r²SCAN", "program": "dft", "energy_above_hull_meV_per_atom": 34, "magnetic_order": "none"}, "notes_on_the_results": {"notes": ["The free electrons' plasma energy is 7.26 eV (7.6 across c and 6.4 along c). The plasmon is given for light polarised across c, where the crystal conducts best. That polarisation's ε₁ first rises through zero at 6.01 eV, but with an ε₂ of 3.7 that is too damped to count as a plasmon. With such a loss a zero counts only if its width is under a fifth of its energy, and this one's width is more than that energy. That polarisation has no plasmon up to 24 eV.", "For light polarised across c, the ε₂ of the transitions between bands is already over 1 at 0.3 eV, the lowest energy that is looked at, so no onset is given.", "The absorption of a small sphere of it in water has no strong, clear peak between 0.5 and 5 eV, but rises to 91 μm² per μm³ by 5 eV. The sphere's plasmon needs ε₁ near −3.5 and a small ε₂.", "From 6.49 eV to 7.49 eV, ε₁ is negative for one polarisation and positive for another, and that is the widest of several such stretches. But to count as hyperbolic it has to be larger in size than ε₂ in both, and no such range is 0.05 eV wide. Within that stretch it comes nearest at 6.75 eV, where ε is −0.30 + 3.2i across c and 0.25 + 2.7i along c.", "The remaining notes are on the crystal's structure and ground state.", "Another structure of this formula, one from the Materials Project in space group Pm-3m, lies 7 meV per atom below the crystal."]}, "run_times": {"this_property": ["r²SCAN single point with independent-particle optics (4 atoms, 864 k-points, 432-point k-mesh for the optics, 66 bands, k·p interpolation between the k-points): 33 s on 4 vCPUs (Intel Xeon)."]}}